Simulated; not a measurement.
{"series": "NH3* → NH2* + H* on Ru(10-15)", "what_changes": "the layer that covers the face", "about": "These values are gathered from the members' own records, and the series may have further members that aren't given here. A pair of members is compared in the methods that have both. The methods disagree on it if two put it in opposite orders, each by more than any stated margin, and it's otherwise too close to tell if one is within that margin. Signs are counted likewise. A percentage is null where the mean size is within the margin. Agreement between methods doesn't show that they're right.", "quantities": [{"quantity": "the top above the free molecule, in eV", "methods_and_checks": ["Plane-wave PAW DFT. rev-vdW-DF2 made the structures and vibrations, from starts that learned potentials proposed, and r²SCAN+rVV10, optB88-vdW and RPBE are single points on those structures. optB88-vdW is close kin to rev-vdW-DF2, so their agreement shows little. RPBE has no dispersion, so it binds large fragments too weakly, to the slab and to each other. A star marks what is adsorbed. Energies are electronic, with no zero-point energy unless they say so. PET-MAD ran with D3 dispersion. A covered cell keeps its whole layer, and no barrier to getting through that is counted. Against 15 barriers of small molecules on Ru, Rh, Ir and NiAl, derived from measurements (three are those of functionals that match molecular beams, one of them RPBE), the mean absolute error was 0.41 eV (46% of the mean size) in rev-vdW-DF2, 0.50 (55%) in r²SCAN+rVV10, 0.35 (39%) in optB88-vdW and 0.16 (18%) in RPBE. On average rev-vdW-DF2 put the 7 from the gas 0.56 eV (77%) too low, the 5 splittings on the surface 0.29 eV (31%) too low and the 3 recombinations 0.28 eV (22%) too high. In rev-vdW-DF2, 29 differences between them of over 0.2 eV (0.87 on average) were 58% off, and 86% had the right sign. So rev-vdW-DF2 missed our pass mark (0.2 eV and 25%, with differences under 50% off and 85% right in sign). RPBE met it. Trends between faces are barely tested. No measured case had a halogen, a precursor or a large ligand, or was on Mo or a silicide. That check is of clean faces. Among spectators only two values were checked, water's binding among O on Ru and CO's barrier to burning among O on Rh (with 0.44 of a layer, against the measured 0.5), and the mean absolute error was 0.18 eV (20% of the mean size) in rev-vdW-DF2, 0.33 (37%) in r²SCAN+rVV10, 0.18 (21%) in optB88-vdW and 0.27 (30%) in RPBE. These are too few for a pass."], "members": [{"member": "none", "rev-vdW-DF2": -0.5, "r²SCAN+rVV10": -0.62, "optB88-vdW": -0.45, "RPBE": 0.09}, {"member": "cymene*, 1 in the cell, or 0.6 a nm² (cymene is p-cymene, C10H14)", "note": "Its own record lists doubts.", "rev-vdW-DF2": -0.35, "r²SCAN+rVV10": -0.42, "optB88-vdW": -0.34, "RPBE": 0.23}, {"member": "chd*, 2 in the cell, or 1.2 a nm² (chd is 1,3-cyclohexadiene, C6H8)", "note": "Its own record lists doubts.", "rev-vdW-DF2": -0.17, "r²SCAN+rVV10": -0.26, "optB88-vdW": -0.07, "RPBE": 0.59}, {"member": "dmbd*, 2 in the cell, or 1.2 a nm² (dmbd is 2,3-dimethylbutadiene, C6H10)", "note": "Its own record lists doubts.", "rev-vdW-DF2": -0.47, "r²SCAN+rVV10": -0.58, "optB88-vdW": -0.42, "RPBE": 0.15}, {"member": "dmpd*, 2 in the cell, or 1.2 a nm² (dmpd is 2,4-dimethylpentadienyl, C7H11)", "note": "Its own record lists doubts.", "rev-vdW-DF2": -0.32, "r²SCAN+rVV10": -0.43, "optB88-vdW": -0.23, "RPBE": 0.4}, {"member": "(Cp)*, 3 in the cell, or 1.8 a nm² (Cp is cyclopentadienyl, C5H5)", "note": "Its own record lists doubts.", "rev-vdW-DF2": -0.21, "r²SCAN+rVV10": -0.29, "optB88-vdW": -0.13, "RPBE": 0.6}, {"member": "(EtCp)*, 3 in the cell, or 1.8 a nm² (EtCp is ethylcyclopentadienyl, C7H9)", "note": "Its own record lists doubts.", "rev-vdW-DF2": -0.14, "r²SCAN+rVV10": -0.24, "optB88-vdW": -0.06, "RPBE": 0.68}, {"member": "PhEt*, 3 in the cell, or 1.8 a nm² (PhEt is ethylbenzene, C8H10)", "note": "Its own record lists doubts.", "rev-vdW-DF2": 0.1, "r²SCAN+rVV10": 0.05, "optB88-vdW": 0.12, "RPBE": 0.67}, {"member": "acac*, 3 in the cell, or 1.8 a nm² (acac is acetylacetonate, C5H7O2)", "note": "Its own record lists doubts.", "rev-vdW-DF2": -0.53, "r²SCAN+rVV10": -0.65, "optB88-vdW": -0.38, "RPBE": 0.41}, {"member": "tmm*, 3 in the cell, or 2.2 a nm² (tmm is trimethylenemethane, C4H6)", "note": "Its own record lists doubts. ", "rev-vdW-DF2": -0.14, "r²SCAN+rVV10": -0.2, "optB88-vdW": -0.16, "RPBE": 0.14}, {"member": "Me-amd*, 4 in the cell, or 2.4 a nm² (Me-amd is N,N'-dimethylacetamidinate, C4H9N2)", "note": "Its own record lists doubts.", "rev-vdW-DF2": 0.19, "r²SCAN+rVV10": 0.13, "optB88-vdW": 0.24, "RPBE": 1.14}, {"member": "C2H5*, 8 in the cell, or 5.9 a nm²", "note": "Its own record lists doubts. ", "rev-vdW-DF2": 0.12, "r²SCAN+rVV10": -0.02, "optB88-vdW": 0.2, "RPBE": 1.19}, {"member": "NH*, 12 in the cell, or 8.9 a nm²", "rev-vdW-DF2": 0.4, "r²SCAN+rVV10": 0.31, "optB88-vdW": 0.49, "RPBE": 1.31}, {"member": "O*, 12 in the cell, or 8.9 a nm²", "note": "Its own record lists doubts. ", "rev-vdW-DF2": 0.13, "r²SCAN+rVV10": 0.32, "optB88-vdW": 0.07, "RPBE": 0.56}], "agreement": {"margin": 0.05, "all methods but RPBE": {"on_each_member's_sign": {"agree": 12, "disagree": 0, "too_close_to_tell": 2}, "on_each_pair's_order": {"agree": 74, "disagree": 4, "too_close_to_tell": 13}}, "all methods": {"on_each_member's_sign": {"agree": 3, "disagree": 9, "too_close_to_tell": 2}, "on_each_pair's_order": {"agree": 64, "disagree": 12, "too_close_to_tell": 15}}, "r²SCAN+rVV10 against rev-vdW-DF2": {"on_each_member's_sign": {"agree": 12, "disagree": 0, "too_close_to_tell": 2}, "on_each_pair's_order": {"agree": 78, "disagree": 1, "too_close_to_tell": 12}, "mean_difference": -0.0721, "mean_absolute_difference_as_percent_of_the_mean_size": 36.9, "mean_absolute_difference_in_changes_between_members_as_percent_of_their_mean_size": 20.2}, "optB88-vdW against rev-vdW-DF2": {"on_each_member's_sign": {"agree": 14, "disagree": 0}, "on_each_pair's_order": {"agree": 77, "disagree": 0, "too_close_to_tell": 14}, "mean_difference": 0.055, "mean_absolute_difference_as_percent_of_the_mean_size": 24.7, "mean_absolute_difference_in_changes_between_members_as_percent_of_their_mean_size": 18.0}, "RPBE against rev-vdW-DF2": {"on_each_member's_sign": {"agree": 5, "disagree": 9}, "on_each_pair's_order": {"agree": 67, "disagree": 7, "too_close_to_tell": 17}, "mean_difference": 0.718, "mean_absolute_difference_as_percent_of_the_mean_size": 266.6, "mean_absolute_difference_in_changes_between_members_as_percent_of_their_mean_size": 76.2}}}]}